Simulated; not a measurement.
{"formula": "C4H7CdN3O6S", "space_group": "P-1", "property": "band gap under pressure", "method": {"name": "r²SCAN+rVV10, from cells of slightly less and more volume with the shape and atoms relaxed, at 0 K", "program": "dft", "known_error": "In our tests of r²SCAN on nine mostly stiff crystals without moments, the gap's dE/d ln V was on average 1.0 eV from the measured one and its dE/dP 7 meV per GPa, though a soft crystal's error per GPa can be many times that."}, "notes": ["Its molecules, chains or layers are only weakly bound to one another, so the modulus, and any slope per GPa, is rough.", "The remaining notes are on the crystal's structure and ground state.", "The gap in r²SCAN+rVV10 is typically 20 to 30% too narrow, by our tests."], "structure": {"cell": {"a": 6.135, "b": 8.382, "c": 9.814, "alpha": 66.99, "beta": 83.76, "gamma": 77.98}, "sites": [["Cd", "2i", 0.054, 0.2307, 0.3614], ["C", "2i", 0.0616, 0.5604, 0.4322], ["C", "2i", 0.2516, 0.1056, 0.813], ["C", "2i", 0.3993, 0.0261, 0.1697], ["C", "2i", 0.4347, 0.9252, 0.5473], ["O", "2i", 0.0999, 0.6986, 0.4399], ["O", "2i", 0.1141, 0.5145, 0.3248], ["O", "2i", 0.2253, 0.9607, 0.5387], ["O", "2i", 0.255, 0.575, 0.7784], ["O", "2i", 0.3164, 0.6283, 0.0429], ["O", "2i", 0.4527, 0.2183, 0.3748], ["N", "2i", 0.3626, 0.2295, 0.7313], ["N", "2i", 0.3891, 0.9486, 0.8751], ["N", "2i", 0.4205, 0.8548, 0.2562], ["H", "2i", 0.0731, 0.1241, 0.8289], ["H", "2i", 0.2346, 0.5888, 0.1372], ["H", "2i", 0.2835, 0.4612, 0.7686], ["H", "2i", 0.2891, 0.5643, 0.9842], ["H", "2i", 0.2939, 0.7908, 0.3198], ["H", "2i", 0.3462, 0.8255, 0.9436], ["H", "2i", 0.383, 0.6322, 0.7287], ["S", "2i", 0.1587, 0.176, 0.1206]], "relaxed_in": "r²SCAN+rVV10", "starting_structure": "a measured one from the Crystallography Open Database"}, "values": {"gap_slope_with_pressure_meV_per_GPa": -57.9, "gap_slope_with_log_volume_eV": 1.43, "least_direct_gap_slope_with_log_volume_eV": 1.5, "hydrostatic_bulk_modulus_GPa": 24.8}, "ground_state": {"method": "r²SCAN+rVV10", "program": "dft", "energy_above_hull_meV_per_atom": 136, "band_gap_eV": 3.24, "magnetic_order": "none"}, "notes_on_the_results": {"notes": ["With 2% less and more volume (steps of 0.02 in ln V), and the shape and atoms relaxed, the pressure changes by +0.53 and −0.46 GPa, which is a bulk modulus of 24.8 GPa. Each 1% of volume changes a by 0.15%, b by 0.36% and c by 0.51%, and the angles too.", "The r²SCAN+rVV10 gap changes by −28 meV when squeezed and by +30 meV when stretched, so dE/d ln V is 1.43 eV and dE/dP is −57.9 meV per GPa.", "The least direct gap changes by −30 meV when squeezed and by +30 meV when stretched, so its dE/d ln V is 1.50 eV and its dE/dP is −60.8 meV per GPa.", "The remaining notes are on the crystal's structure and ground state.", "Its volume ends 5% smaller than in the measured structure from which it began. The calculation leaves out thermal and zero-point expansion."]}, "run_times": {"this_property": ["r²SCAN+rVV10 relaxation in a fixed cell, 11 runs (44 atoms, 96 k-points): from 25 s (1 step) to 93 s (8 steps) on 16 vCPUs (AMD EPYC), summing to 11 min.", "r²SCAN+rVV10 single point with band energies, 3 runs (44 atoms, 24 k-points, bands at 48 k-points): 10 to 16 s each on 16 vCPUs (AMD EPYC), summing to 41 s.", "Together these used 3.2 vCPU-hours."]}}